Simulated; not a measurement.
{"material": "amorphous SiO₂/largely crystalline HfO₂ with an oxide layer of 75% Na and 25% In", "family": "dipole layers between amorphous silica and largely crystalline hafnia", "design": {"dopant": "In", "codopant": "Na", "share": 75}, "added_cations_1e14_per_cm2": {"In": 1.81, "Na": 5.44}, "method": "Learned potentials made this structure. NEP89 quenched the two films, and PET-MAD relaxed them, and then, with every mass set to 25 u, melted the middle of the stack at 5000 K, held it at 3200 K for 4.5 ps, cooled it to 1400 K in 9 ps and then to 100 K, and relaxed it. r²SCAN at 500 eV (PAW, Γ point, dipole correction) then relaxed it for up to 12 steps, towards 0.12 eV/Å. Atoms tagged 0 stayed where the potentials put them, and those tagged 2 moved as one body. The undoped stacks' and crystalline oxides' values were calculated beforehand in the DFT code, with the same PAW files. A threshold shift is the vacuum step of a blank, which is the same stack with a layer of HfO₂, less this stack's.", "check_against_measurements": "This method missed its check: for six elements, differences between mean shifts were 0.32 V off, where 0.25 was allowed and predicting no change gives 0.44. That supports a large change's direction, and not its size. The other quantities are unchecked. No measured shift was compared for In. No measured shift was compared for Na.", "limits": "There is no silicon channel, gate metal or fixed charge, and the layer was put at the interface by hand. The potentials have no explicit long-range electrostatics. PET-MAD's energies favour large dipoles more than r²SCAN's do, so it probably exaggerates differences between layers. The slab's free faces can set its gap. The melt's height is fixed by an assumed volume for each oxide, which the added thickness mostly repeats.", "note": "This is one small glass. Its step scatters from glass to glass by 0.6 to 1.2 V, depending on the layer, so only the mean of many is a prediction. A state's shares are as the DFT code divides it among the atoms, and another division would give other shares.", "zero_of_the_shifts": "The blank only adds HfO₂ to HfO₂, which should shift nothing, yet its vacuum step lies 0.26 ± 0.05 V from that of the stack with no layer, for an unknown cause. So the zero of these shifts is unsure by about that much, and those from the blank were mostly more negative than the measured ones.", "threshold_shift_of_all_cells_V": {"mean": -1.382, "standard_error": 0.087, "cells": 126, "mean_from_the_stack_with_no_layer": -1.115}, "r2SCAN": {"vacuum_step_hafnia_less_silica_eV": 0.846, "slab_gap_eV": 2.792, "highest_filled_state_shares": {"O": 0.95, "Si": 0.0, "Hf": 0.05, "In": 0.0, "Na": 0.0}, "lowest_empty_state_shares": {"O": 0.56, "Si": 0.05, "Hf": 0.05, "In": 0.27, "Na": 0.07}, "threshold_shift_V": -2.347, "largest_force_left_eV_per_angstrom": 0.096, "dopants": {"In": {"effective_coordination_number": 4.33, "oxygen_bond_angstrom": 2.114, "share_of_its_oxygens_on_Si": 0.38, "share_of_its_oxygens_on_Hf": 0.62}, "Na": {"effective_coordination_number": 4.53, "oxygen_bond_angstrom": 2.396, "share_of_its_oxygens_on_Si": 0.74, "share_of_its_oxygens_on_Hf": 0.37}}, "Si_O_Si_bridges": 43, "oxygens_on_one_Si": 10, "O_O_bonds": 0}, "structure_from_the_learned_potentials": {"cell_angstrom": [10.5, 10.5, 29.0], "elements": "O Si O O O O Si O O O Si O O O Si O O Si O Si O Si O O O Si O Si Si O Si Si O O O O Si O O O O O Si O O O O O Si Si Si Si O O O O O O O O Si O O Si Si Si O O Si O Si O O Hf O Hf Hf Hf Hf O Hf O Hf Hf O O Hf O Hf O Hf O Hf O O Hf O O O Hf O Hf O O O O O O O O O O Hf O O O O O O O O O O O Hf Hf Hf O Hf O O Hf O O O O Hf O Hf O Hf O O O O O In O O In Na O Na Na Na Na O Na", "tags": "01010000100110100100010101110100001000111101111011010101101111101001001111221122122112121211222211111221222112212122211112221221111212111222212111111111111111", "positions_angstrom": [[2.121, 7.28, 5.496], [6.2, 8.583, 10.267], [10.264, 1.556, 8.231], [4.56, 5.357, 15.177], [2.691, 8.242, 7.985], [8.355, 8.876, 7.05], [4.831, 10.38, 6.379], [0.05, 10.174, 6.27], [3.394, 10.471, 12.606], [6.27, 8.581, 8.618], [0.687, 0.964, 7.007], [1.0, 10.336, 11.444], [1.199, 2.722, 10.393], [10.127, 7.461, 5.867], [0.349, 8.245, 13.406], [0.096, 8.623, 8.283], [5.405, 4.219, 6.646], [4.956, 5.741, 10.433], [1.073, 3.748, 7.836], [0.381, 2.865, 8.99], [3.674, 9.359, 5.801], [8.508, 2.155, 13.002], [3.021, 3.514, 5.973], [5.508, 4.449, 11.283], [0.8, 4.905, 5.512], [3.574, 4.539, 14.208], [7.108, 3.0, 12.886], [1.699, 0.202, 12.789], [0.868, 6.426, 6.079], [5.284, 1.719, 11.606], [1.425, 3.586, 6.26], [3.498, 0.993, 8.602], [4.831, 1.484, 5.905], [4.603, 10.494, 7.972], [6.882, 9.108, 13.673], [6.742, 6.724, 6.888], [9.913, 8.779, 6.82], [4.023, 2.496, 8.204], [3.315, 0.803, 10.159], [0.758, 5.041, 11.642], [9.463, 8.709, 12.638], [8.306, 0.619, 12.499], [6.857, 8.356, 7.132], [3.386, 6.022, 10.744], [1.465, 7.424, 12.552], [9.697, 3.796, 9.69], [4.579, 3.372, 13.521], [1.055, 6.288, 7.698], [2.023, 6.105, 11.729], [5.602, 3.167, 12.287], [1.317, 7.613, 8.588], [9.348, 7.85, 15.818], [0.813, 2.128, 5.857], [7.569, 9.064, 11.021], [2.126, 0.716, 7.75], [1.23, 9.535, 13.93], [1.597, 1.61, 13.537], [6.137, 9.443, 6.136], [9.638, 3.038, 12.213], [1.337, 7.263, 10.134], [4.327, 0.45, 11.38], [9.1, 2.203, 14.485], [2.829, 5.387, 13.053], [5.452, 5.758, 7.259], [8.008, 9.494, 12.597], [3.242, 7.932, 6.468], [4.287, 6.706, 6.652], [5.066, 9.616, 10.812], [4.372, 2.923, 6.661], [5.309, 5.519, 8.866], [0.051, 3.718, 11.088], [5.786, 7.105, 10.83], [4.336, 4.27, 19.853], [7.961, 6.046, 17.854], [2.601, 3.488, 21.483], [4.352, 4.902, 21.969], [4.077, 6.396, 16.987], [9.506, 3.398, 19.253], [4.351, 10.149, 21.982], [6.106, 6.014, 21.689], [7.594, 0.789, 18.391], [9.6, 3.484, 21.487], [0.851, 4.9, 21.969], [2.726, 8.54, 19.454], [2.61, 4.815, 17.838], [2.601, 0.762, 21.686], [9.587, 8.723, 19.332], [4.35, 8.775, 23.454], [1.095, 0.671, 18.266], [7.848, 3.527, 23.442], [4.391, 0.416, 18.068], [0.906, 1.128, 16.277], [9.602, 2.233, 23.071], [2.601, 8.736, 21.499], [4.348, 3.53, 23.44], [0.852, 10.148, 21.982], [9.157, 9.404, 15.43], [7.959, 6.985, 15.954], [0.699, 2.257, 19.396], [0.954, 6.054, 17.966], [8.108, 7.442, 19.127], [7.853, 4.9, 21.972], [0.851, 6.334, 23.5], [8.084, 10.043, 19.87], [4.352, 1.091, 23.499], [6.099, 3.49, 21.485], [6.099, 8.737, 21.499], [0.816, 4.736, 19.758], [7.911, 4.798, 19.716], [0.852, 1.09, 23.501], [0.854, 3.528, 23.44], [10.35, 7.285, 14.628], [2.602, 7.481, 23.078], [6.181, 5.048, 17.726], [7.857, 6.334, 23.503], [9.601, 0.757, 21.691], [6.104, 0.762, 21.689], [0.945, 7.443, 19.374], [9.654, 10.292, 17.9], [6.099, 9.911, 17.841], [9.04, 2.206, 17.546], [9.603, 6.012, 21.685], [9.6, 8.733, 21.498], [4.352, 6.335, 23.498], [6.183, 3.675, 19.349], [7.85, 10.147, 21.984], [6.102, 2.238, 23.07], [7.36, 0.793, 16.154], [2.49, 3.528, 19.344], [7.791, 2.309, 19.715], [5.738, 2.018, 18.246], [2.602, 2.238, 23.068], [4.101, 10.076, 19.861], [2.6, 6.014, 21.684], [0.892, 9.924, 19.861], [2.502, 3.722, 15.093], [9.381, 0.854, 15.961], [7.852, 1.089, 23.504], [9.603, 7.48, 23.078], [0.852, 8.775, 23.454], [6.103, 7.483, 23.08], [2.219, 6.954, 16.626], [7.847, 8.774, 23.456], [3.966, 7.205, 18.811], [4.918, 7.959, 15.984], [2.898, 1.887, 18.191], [2.677, 1.707, 15.322], [2.582, 9.775, 17.796], [4.289, 0.564, 15.904], [6.127, 9.636, 15.693], [6.187, 6.838, 14.392], [10.021, 7.571, 17.279], [0.471, 3.656, 14.129], [2.728, 8.897, 15.63], [2.651, 8.871, 10.815], [6.119, 2.809, 15.928], [9.677, 4.924, 17.732], [9.898, 9.454, 10.321]]}, "structure_after_r2SCAN": {"cell_angstrom": [10.5, 10.5, 29.0], "elements": "O Si O O O O Si O O O Si O O O Si O O Si O Si O Si O O O Si O Si Si O Si Si O O O O Si O O O O O Si O O O O O Si Si Si Si O O O O O O O O Si O O Si Si Si O O Si O Si O O Hf O Hf Hf Hf Hf O Hf O Hf Hf O O Hf O Hf O Hf O Hf O O Hf O O O Hf O Hf O O O O O O O O O O Hf O O O O O O O O O O O Hf Hf Hf O Hf O O Hf O O O O Hf O Hf O Hf O O O O O In O O In Na O Na Na Na Na O Na", "tags": "01010000100110100100010101110100001000111101111011010101101111101001001111221122122112121211222211111221222112212122211112221221111212111222212111111111111111", "positions_angstrom": [[2.121, 7.28, 5.496], [6.294, 8.64, 10.272], [10.264, 1.556, 8.231], [4.657, 5.596, 15.203], [2.691, 8.242, 7.985], [8.355, 8.876, 7.05], [4.831, 10.38, 6.379], [0.05, 10.174, 6.27], [3.5, 10.496, 12.602], [6.27, 8.581, 8.618], [0.687, 0.964, 7.007], [1.132, 10.371, 11.405], [1.25, 2.723, 10.358], [10.127, 7.461, 5.867], [0.437, 8.373, 13.403], [0.096, 8.623, 8.283], [5.405, 4.219, 6.646], [5.019, 5.821, 10.434], [1.073, 3.748, 7.836], [0.381, 2.865, 8.99], [3.674, 9.359, 5.801], [8.61, 2.269, 12.959], [3.021, 3.514, 5.973], [5.533, 4.519, 11.27], [0.8, 4.905, 5.512], [3.71, 4.743, 14.235], [7.211, 3.102, 12.806], [1.816, 0.282, 12.75], [0.868, 6.426, 6.079], [5.306, 1.82, 11.649], [1.425, 3.586, 6.26], [3.498, 0.993, 8.602], [4.831, 1.484, 5.905], [4.603, 10.494, 7.972], [6.98, 9.335, 13.659], [6.742, 6.724, 6.888], [9.913, 8.779, 6.82], [4.023, 2.496, 8.204], [3.39, 0.829, 10.163], [0.932, 5.074, 11.612], [9.552, 8.831, 12.623], [8.439, 0.751, 12.394], [6.857, 8.356, 7.132], [3.465, 6.2, 10.717], [1.513, 7.505, 12.544], [9.771, 3.858, 9.698], [4.736, 3.557, 13.584], [1.055, 6.288, 7.698], [2.126, 6.2, 11.745], [5.678, 3.268, 12.305], [1.317, 7.613, 8.588], [9.435, 8.109, 15.793], [0.813, 2.128, 5.857], [7.67, 9.136, 10.995], [2.126, 0.716, 7.75], [1.333, 9.656, 13.91], [1.752, 1.73, 13.43], [6.137, 9.443, 6.136], [9.746, 3.162, 12.202], [1.339, 7.312, 10.134], [4.417, 0.512, 11.384], [9.196, 2.336, 14.435], [3.006, 5.552, 13.026], [5.452, 5.758, 7.259], [8.108, 9.64, 12.57], [3.242, 7.932, 6.468], [4.287, 6.706, 6.652], [5.178, 9.693, 10.805], [4.372, 2.923, 6.661], [5.309, 5.519, 8.866], [0.176, 3.779, 11.074], [5.9, 7.153, 10.819], [4.468, 4.714, 19.846], [8.102, 6.445, 17.906], [2.746, 3.966, 21.487], [4.497, 5.38, 21.973], [4.184, 6.72, 17.024], [9.646, 3.798, 19.27], [4.496, 10.628, 21.987], [6.251, 6.492, 21.693], [7.705, 1.21, 18.407], [9.745, 3.963, 21.491], [0.996, 5.378, 21.973], [2.85, 8.983, 19.467], [2.74, 5.185, 17.821], [2.746, 1.24, 21.691], [9.729, 9.143, 19.365], [4.495, 9.254, 23.458], [1.22, 1.105, 18.258], [7.992, 4.005, 23.446], [4.512, 0.825, 18.071], [1.031, 1.467, 16.223], [9.747, 2.712, 23.075], [2.746, 9.214, 21.503], [4.493, 4.008, 23.444], [0.997, 10.626, 21.987], [9.289, 9.659, 15.367], [8.02, 7.312, 15.952], [0.841, 2.689, 19.404], [1.076, 6.452, 17.968], [8.246, 7.884, 19.129], [7.998, 5.378, 21.977], [0.996, 6.812, 23.504], [8.259, 10.506, 19.87], [4.497, 1.569, 23.504], [6.244, 3.968, 21.489], [6.244, 9.216, 21.504], [0.971, 5.178, 19.757], [8.041, 5.237, 19.717], [0.997, 1.568, 23.505], [0.999, 4.007, 23.444], [10.406, 7.45, 14.629], [2.747, 7.959, 23.082], [6.298, 5.467, 17.739], [8.002, 6.812, 23.507], [9.746, 1.235, 21.696], [6.248, 1.241, 21.693], [1.074, 7.891, 19.334], [9.83, 10.577, 17.856], [6.219, 10.299, 17.872], [9.239, 2.494, 17.57], [9.748, 6.49, 21.689], [9.745, 9.212, 21.502], [4.496, 6.813, 23.502], [6.305, 4.107, 19.359], [7.995, 10.626, 21.989], [6.247, 2.716, 23.074], [7.494, 1.102, 16.17], [2.628, 3.945, 19.358], [7.924, 2.755, 19.703], [5.863, 2.426, 18.263], [2.747, 2.717, 23.073], [4.235, 10.52, 19.858], [2.745, 6.492, 21.688], [1.038, 10.386, 19.86], [2.601, 3.917, 15.053], [9.515, 1.075, 15.983], [7.997, 1.567, 23.508], [9.748, 7.958, 23.082], [0.997, 9.254, 23.458], [6.248, 7.961, 23.084], [2.336, 7.289, 16.589], [7.992, 9.252, 23.46], [4.042, 7.61, 18.8], [5.044, 8.259, 15.998], [3.028, 2.295, 18.205], [2.804, 1.902, 15.231], [2.705, 10.191, 17.788], [4.452, 0.884, 15.884], [6.256, 9.924, 15.752], [6.273, 7.118, 14.445], [10.109, 7.857, 17.245], [0.54, 3.755, 14.195], [2.872, 9.221, 15.668], [2.78, 8.864, 10.823], [6.146, 3.105, 15.954], [9.799, 5.283, 17.75], [10.039, 9.342, 10.39]]}, "run_times": ["melt and quench of 2 cells with the learned potential PET-MAD, 64 runs (158 atoms): 2,750 to 7,012 s each on 4 vCPUs (AMD EPYC, Intel Xeon).", "r²SCAN relaxation, 126 runs (158 atoms): 117 to 786 s each on 16 vCPUs (AMD EPYC, Intel Xeon).", "HSE06 single point, 4 runs (158 atoms): 365 to 646 s each on 16 vCPUs (AMD EPYC)."]}